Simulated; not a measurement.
{"series": "Rh(CH3)Cl2* → RhCl2* + CH3*, on the clean faces of conductors", "what_changes": "the face", "about": "These values are gathered from the members' own records, and the series may have further members that aren't given here. A pair of members is compared in the methods that have both. The methods disagree on it if two put it in opposite orders, each by more than any stated margin, and it's otherwise too close to tell if one is within that margin. Signs are counted likewise. A percentage is null where the mean size is within the margin. Agreement between methods doesn't show that they're right.", "quantities": [{"quantity": "the reaction's energy, in eV", "methods_and_checks": ["Plane-wave PAW DFT. rev-vdW-DF2 made the structures and vibrations, from starts that learned potentials proposed, and r²SCAN+rVV10, optB88-vdW and RPBE are single points on those structures. optB88-vdW is close kin to rev-vdW-DF2, so their agreement shows little, and RPBE has no dispersion, so it binds large fragments too weakly. A star marks what is adsorbed. Each fragment is alone in its cell on a clean face, where a film that grows is crowded and rough. Energies are electronic, with no zero-point energy unless they say so. Against 9 binding energies of H, O and small molecules on Ru, Rh and Ir, derived from measurements, the mean absolute error was 0.33 eV (29% of the mean size) in rev-vdW-DF2, 0.49 (43%) in r²SCAN+rVV10, 0.33 (29%) in optB88-vdW and 0.29 (25%) in RPBE. In rev-vdW-DF2, all of them were too strong. RPBE's error is mostly that of NH₃ and two alkanes, which it binds too weakly or not at all. In rev-vdW-DF2, 7 differences between them of over 0.2 eV (0.61 on average) were 25% off, and 100% had the right sign. So rev-vdW-DF2 missed our pass mark (0.2 eV and 25%, with differences under 50% off and 85% right in sign). Trends between faces are barely tested. No measured case had a halogen, a precursor or a large ligand, or was on Mo or a compound. In all 26 whole reactions that were checked against tabulated enthalpies (of metal halides, carbonyls and RuO₄), all four methods put the way from the gaseous precursor to the film too far uphill, by a mean 1.6 to 1.9 eV a molecule (47% to 57% of the mean size). Their spread doesn't show this error, and how it's shared among the steps is unknown."], "members": [{"member": "Rh(111)", "rev-vdW-DF2": -0.2, "r²SCAN+rVV10": -0.23, "optB88-vdW": -0.12, "RPBE": 0.02}, {"member": "RhAl(110)", "rev-vdW-DF2": -0.29, "r²SCAN+rVV10": -0.41, "optB88-vdW": -0.24, "RPBE": -0.15}], "agreement": {"margin": 0.05, "all methods but RPBE": {"on_each_member's_sign": {"agree": 2, "disagree": 0}, "on_each_pair's_order": {"agree": 1, "disagree": 0}}, "all methods": {"on_each_member's_sign": {"agree": 1, "disagree": 0, "too_close_to_tell": 1}, "on_each_pair's_order": {"agree": 1, "disagree": 0}}, "r²SCAN+rVV10 against rev-vdW-DF2": {"on_each_member's_sign": {"agree": 2, "disagree": 0}, "on_each_pair's_order": {"agree": 1, "disagree": 0}, "mean_difference": -0.075, "mean_absolute_difference_as_percent_of_the_mean_size": 30.6, "mean_absolute_difference_in_changes_between_members_as_percent_of_their_mean_size": 100.0}, "optB88-vdW against rev-vdW-DF2": {"on_each_member's_sign": {"agree": 2, "disagree": 0}, "on_each_pair's_order": {"agree": 1, "disagree": 0}, "mean_difference": 0.065, "mean_absolute_difference_as_percent_of_the_mean_size": 26.5, "mean_absolute_difference_in_changes_between_members_as_percent_of_their_mean_size": 33.3}, "RPBE against rev-vdW-DF2": {"on_each_member's_sign": {"agree": 1, "disagree": 0, "too_close_to_tell": 1}, "on_each_pair's_order": {"agree": 1, "disagree": 0}, "mean_difference": 0.18, "mean_absolute_difference_as_percent_of_the_mean_size": 73.5, "mean_absolute_difference_in_changes_between_members_as_percent_of_their_mean_size": 88.9}}}, {"quantity": "the barrier, as the rise from the reactants to the highest of them, the top and the products, in eV", "methods_and_checks": ["Plane-wave PAW DFT. rev-vdW-DF2 made the structures and vibrations, from starts that learned potentials proposed, and r²SCAN+rVV10, optB88-vdW and RPBE are single points on those structures. optB88-vdW is close kin to rev-vdW-DF2, so their agreement shows little, and RPBE has no dispersion, so it binds large fragments too weakly. A star marks what is adsorbed. Each fragment is alone in its cell on a clean face, where a film that grows is crowded and rough. Energies are electronic, with no zero-point energy unless they say so. Against 15 barriers of small molecules on Ru, Rh, Ir and NiAl, derived from measurements (three are those of functionals that match molecular beams, one of them RPBE), the mean absolute error was 0.41 eV (46% of the mean size) in rev-vdW-DF2, 0.50 (55%) in r²SCAN+rVV10, 0.35 (39%) in optB88-vdW and 0.16 (18%) in RPBE. On average rev-vdW-DF2 put the 7 from the gas 0.56 eV (77%) too low, the 5 splittings on the surface 0.29 eV (31%) too low and the 3 recombinations 0.28 eV (22%) too high. In rev-vdW-DF2, 29 differences between them of over 0.2 eV (0.87 on average) were 58% off, and 86% had the right sign. So rev-vdW-DF2 missed our pass mark (0.2 eV and 25%, with differences under 50% off and 85% right in sign). RPBE met it. Trends between faces are barely tested. No measured case had a halogen, a precursor or a large ligand, or was on Mo or a silicide. In all 26 whole reactions that were checked against tabulated enthalpies (of metal halides, carbonyls and RuO₄), all four methods put the way from the gaseous precursor to the film too far uphill, by a mean 1.6 to 1.9 eV a molecule (47% to 57% of the mean size). Their spread doesn't show this error, and how it's shared among the steps is unknown."], "members": [{"member": "Rh(111)", "rev-vdW-DF2": 0.31, "r²SCAN+rVV10": 0.34, "optB88-vdW": 0.33, "RPBE": 0.49}, {"member": "RhAl(110)", "rev-vdW-DF2": 0.67, "r²SCAN+rVV10": 0.65, "optB88-vdW": 0.7, "RPBE": 0.88}], "agreement": {"margin": 0.05, "all methods but RPBE": {"on_each_member's_sign": {"agree": 2, "disagree": 0}, "on_each_pair's_order": {"agree": 1, "disagree": 0}}, "all methods": {"on_each_member's_sign": {"agree": 2, "disagree": 0}, "on_each_pair's_order": {"agree": 1, "disagree": 0}}, "r²SCAN+rVV10 against rev-vdW-DF2": {"on_each_member's_sign": {"agree": 2, "disagree": 0}, "on_each_pair's_order": {"agree": 1, "disagree": 0}, "mean_difference": 0.005, "mean_absolute_difference_as_percent_of_the_mean_size": 5.1, "mean_absolute_difference_in_changes_between_members_as_percent_of_their_mean_size": 13.9}, "optB88-vdW against rev-vdW-DF2": {"on_each_member's_sign": {"agree": 2, "disagree": 0}, "on_each_pair's_order": {"agree": 1, "disagree": 0}, "mean_difference": 0.025, "mean_absolute_difference_as_percent_of_the_mean_size": 5.1, "mean_absolute_difference_in_changes_between_members_as_percent_of_their_mean_size": 2.8}, "RPBE against rev-vdW-DF2": {"on_each_member's_sign": {"agree": 2, "disagree": 0}, "on_each_pair's_order": {"agree": 1, "disagree": 0}, "mean_difference": 0.195, "mean_absolute_difference_as_percent_of_the_mean_size": 39.8, "mean_absolute_difference_in_changes_between_members_as_percent_of_their_mean_size": 8.3}}}]}